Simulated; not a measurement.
{"formula": "K4Y3USe8", "space_group": "R-3m", "property": "refractive index and optical absorption", "method": {"name": "r²SCAN+rVV10 by independent particles, moved to HSE06's gap, without excitons, local fields, phonons or spin–orbit coupling", "program": "dft", "known_error": "In our test on PbTe, whose gap spin–orbit coupling nearly closes, this method falsely made it a solar cell of 28% efficiency."}, "notes": ["Spin–orbit coupling, which is left out, splits a partly filled f shell, and may change the gap and this spectrum markedly.", "The onsets share the error of HSE06's gap. We have no test on such magnets, and in our tests on four magnetic dioxides of actinides HSE06 missed the measured gap by 0.3 eV on average.", "The remaining notes are on the crystal's structure and ground state.", "A partly filled 5f shell has several states in r²SCAN, and a calculation can end in one that is up to 0.1 eV per atom above the lowest, with another gap and another ranking of the magnetic orders.", "The ground state's moments on uranium are the spins alone, without the orbital moments that spin–orbit coupling brings. The real moments on uranium, and their order, may be quite different, or they may vanish.", "r²SCAN puts the filled 5f levels of uranium too high and the empty ones too low, so the real gap may be much wider than r²SCAN's.", "The ground state's two gaps alone don't show whether spin–orbit coupling has inverted the bands.", "With spin–orbit coupling a gap in r²SCAN+rVV10 is usually too narrow, unless the bands are inverted, so it needn't be nearer the real one than the gap without.", "r²SCAN+rVV10 can choose the wrong magnetic order, or give one to a crystal that really has none."], "caution": "Some of these results are doubtful; see the notes after them.", "structure": {"cell": {"a": 8.416, "c": 22.697}, "sites": [["K", "3a", 0, 0, 0], ["K", "9e", 0.5, 0, 0], ["Y", "9d", 0.5, 0, 0.5], ["U", "3b", 0, 0, 0.5], ["Se", "6c", 0, 0, 0.2358], ["Se", "18h", 0.1637, 0.8363, 0.0966]], "relaxed_in": "r²SCAN+rVV10", "starting_structure": "a calculated one from the Alexandria database"}, "values": {"refractive_index_at_long_wavelengths": 2.42, "electronic_permittivity": 5.87, "refractive_index_at_589_nm": 2.22, "refractive_index_at_589_nm_by_polarisation": {"across c": 2.22, "along c": 2.23}, "birefringence_at_long_wavelengths": 0.38, "birefringence_at_589_nm": 0.017, "abbe_number": null, "onset_of_direct_absorption_at_1_per_μm_eV": 1.1, "onset_above_band_gap_eV": 0.0, "onset_of_direct_absorption_at_10_per_μm_eV": 2.32, "direct_absorption_at_589_nm_per_μm": 3.7, "efficiency_of_an_ideal_solar_cell_0.5_μm_thick_by_direct_absorption_percent": 32.0}, "ground_state": {"method": "r²SCAN+rVV10", "program": "dft", "energy_above_hull_meV_per_atom": 6, "magnetic_order": "ferromagnetic", "kind_of_order_is_decided_in_this_method": false}, "notes_on_the_results": {"notes": ["Spin–orbit coupling takes much of r²SCAN+rVV10's gap, so this spectrum, which lacks it, may be far from the real one.", "Every transition is moved up by 0.86 eV, which makes the least direct gap 1.10 eV, as in HSE06. That is also its band gap. The calculated cell is nearly 4 copies of a smaller one, whose bands it folds together, so the least direct gap here may be an indirect gap of that smaller cell.", "The transition across r²SCAN+rVV10's least direct gap, at Γ in this cell's folded zone, is weak: its Kane energy 2|p|²/m is 0.29 eV, as a mean over polarisations (0.43 across c and 0.00 along c). Several states lie at each end, and the Kane energy is summed over those at one end. The first transition at that point whose mean Kane energy is 1 eV or more lies 2.70 eV higher.", "Some polarisation reaches 1 per μm at 1.10 eV, and at 3.73 eV all of them do, a spread of 2.63 eV. By axis, it is first reached at 1.10 eV across c and 3.73 eV along c. In between, the strongest absorption falls back to 0.91 per μm, at 3.28 eV.", "Up to 8 eV, the mean ε₂, smoothed by 0.1 eV, has peaks of 2.3 at 1.6 eV, 1.4 at 2.3 eV and 7.4 at 4.6 eV.", "Light of 589 nm lies above the direct gap, so the index there is the real part of a complex one, which we haven't tested and which can change fast with the wavelength. The mean index rises by 0.0114 from 656 to 486 nm, for an Abbe number of 107.6, which doesn't count, since the crystal absorbs at or near those wavelengths.", "Sunlight (AM1.5G) offers 44.2 mA/cm² above the band gap of 1.10 eV, of which a film 500 nm thick on a mirror, with no reflection at its front, absorbs 43.1. With only the radiative loss of a perfect absorber with that gap, a film's efficiency would be 32.0%. That is as uncertain as the absorption near the edge.", "The shift exceeds the gap that it corrects, so the strength of the absorption near the edge is uncertain. Where that absorption is strong, the index is uncertain too, even at long wavelengths. In a magnet one shift for all transitions is crude, and those within an ion's own shell, which colour many such crystals, are missing. With uranium, spin–orbit coupling could lower the edge by anything from almost nothing to about 1.2 eV, and no value from this spectrum is corrected for that. If p, d or f levels of uranium form a band edge, spin–orbit coupling mixes them, which can brighten a weak or forbidden transition, though not one that parity forbids, and can shrink the spread between polarisations. r²SCAN+rVV10 misplaces the f levels of uranium, so the transitions from or to them are unreliable.", "The remaining notes are on the crystal's structure and ground state.", "The magnetic order is undecided, since the lowest states are too close to rank with confidence. The spins lie 8.4 Å or more apart and hardly couple, so they would be paramagnetic at all but the lowest temperatures.", "The gap depends on the order: in r²SCAN+rVV10 and on the same k-points, another state, with opposed spins and no net moment, has a gap that is 0.07 eV wider."]}, "run_times": {"this_property": ["HSE06 single point with band energies, 2 runs (16 atoms, 16 k-points, bands at 2 k-points, spin-polarised): 2.2 to 3.0 min each on 16 vCPUs (Intel Xeon).", "PBEsol+U single point, 4 runs (16 atoms, 9 k-points, spin-polarised): 15 s to 3.8 min each on 4 vCPUs (Intel Xeon), summing to 5.4 min.", "PBEsol+U search for the lowest filling of the orbitals (16 atoms, 9 k-points, spin-polarised, light settings): 67 s on 4 vCPUs (Intel Xeon).", "r²SCAN+rVV10 single point with independent-particle optics, 2 runs (16 atoms, 98 k-points, spin-polarised): 79 s (1 k-point for the optics, 48 empty bands) and 9.7 min (109 empty bands, k·p interpolation between the k-points) on 16 vCPUs (Intel Xeon).", "Together these used 4.8 vCPU-hours."]}}